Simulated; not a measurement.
{"formula": "Cu2O", "space_group": "Cmcm", "property": "phonon spectrum", "method": {"name": "harmonic phonons by finite displacements in r²SCAN", "program": "Our DFT code for the forces and phonopy 4.13 for the interpolation, with our own scripts for the force constants and sums", "known_error": "In our tests of r²SCAN, 11 of 136 crystals with a measured structure had an imaginary mode, and in 7 crystals whose lowest mode was at 20i to 73i cm⁻¹, VASP's lay within 9 cm⁻¹ of it."}, "notes": ["The force constants are from frozen waves at 14 distinct wavevectors, on a superlattice that is at least 11 Å across.", "The LO–TO splitting is from Born charges and ε∞ found by perturbation theory in our DFT code with r²SCAN.", "The optical frequencies at Γ are without the shift of the longitudinal modes.", "The zone's boundary is listed only where a wave doubles the cell.", "The dispersion's lines are in the reciprocal axes of the conventional cell, and run from Γ up to the wave that doubles the primitive cell. A point with * is interpolated, which is least sure for the lowest branches, and can make a real mode imaginary. At ζ = 0 the longitudinal modes have their shift for that direction.", "A negative frequency is an imaginary one.", "Wavevectors q are in the reciprocal axes of the conventional cell. After ≡ comes the shortest equivalent one.", "The remaining notes are on the crystal's structure and ground state.", "r²SCAN binds monovalent Cu in oxides too weakly against divalent Cu and the metal, by about 0.1 eV for each Cu atom in our test against measurement. So it makes Cu₂O unstable against CuO and Cu, though the real one is stable.", "r²SCAN puts Cu's and Ag's filled d levels too high, so such a compound's gap is typically 0.8 to 1.5 eV too narrow, and can close."], "caution": "Some of these results are doubtful; see the notes after them.", "values": {"has_imaginary_modes": true, "most_imaginary_frequency_cm-1": -23, "most_imaginary_at": "q = (1, 0, 0) ≡ (0, 1, 0)", "highest_frequency_cm-1": 697, "optical_frequencies_at_gamma_cm-1": [50, 96, 98, 113, 121, 122, 140, 154, 181, 401, 497, 524, 592, 653, 672], "highest_longitudinal_frequency_at_gamma_cm-1": 697, "frequencies_at_zone_boundary_cm-1": {"q = (1, 0, 0) ≡ (0, 1, 0)": [-23, 66, 71, 88, 90, 93, 107, 123, 123, 132, 145, 156, 409, 498, 526, 591, 650, 673], "q = (0, 0, 1/2)": [30, 30, 56, 56, 93, 93, 120, 120, 135, 135, 141, 141, 451, 451, 576, 576, 662, 662], "q = (1, 0, 1/2) ≡ (0, 1, 1/2)": [37, 37, 60, 60, 91, 91, 128, 128, 133, 133, 136, 136, 451, 451, 564, 564, 662, 662], "q = (1/2, 1/2, 0)": [47, 55, 90, 101, 106, 111, 124, 126, 130, 148, 309, 319, 391, 477, 518, 576, 600, 617], "q = (1/2, 1/2, 1/2)": [63, 63, 87, 87, 101, 101, 123, 123, 129, 129, 315, 315, 437, 437, 551, 551, 608, 608]}, "dispersion_cm-1": {"(ζ, 0, 0)": {"ζ = 0": [0, 0, 0, 50, 96, 98, 113, 121, 122, 140, 154, 181, 401, 497, 524, 591, 653, 697], "ζ = 1/4*": [24, 26, 85, 94, 116, 117, 119, 123, 134, 153, 225, 225, 392, 488, 520, 584, 628, 665], "ζ = 1/2": [49, 63, 88, 88, 112, 113, 126, 126, 127, 148, 309, 319, 391, 477, 518, 576, 592, 624], "ζ = 3/4*": [69, 88, 90, 92, 95, 101, 122, 123, 131, 145, 223, 224, 400, 488, 523, 584, 623, 650], "ζ = 1": [-23, 66, 71, 88, 90, 93, 107, 123, 123, 132, 145, 156, 409, 498, 526, 591, 650, 673]}, "(0, ζ, 0)": {"ζ = 0": [0, 0, 0, 50, 96, 98, 113, 121, 123, 140, 154, 187, 401, 497, 546, 591, 653, 672], "ζ = 1/4*": [6, 22, 38, 51, 95, 96, 113, 121, 123, 138, 153, 183, 402, 497, 543, 592, 652, 672], "ζ = 1/2": [-15, 43, 57, 71, 90, 95, 110, 122, 124, 134, 150, 172, 405, 497, 536, 591, 651, 673], "ζ = 3/4*": [-22, 62, 64, 85, 91, 99, 101, 122, 125, 132, 147, 161, 408, 498, 529, 591, 650, 673], "ζ = 5/6*": [-23, 65, 67, 85, 92, 97, 103, 122, 124, 132, 146, 159, 409, 498, 528, 591, 650, 673], "ζ = 1": [-23, 66, 71, 88, 90, 93, 107, 123, 123, 132, 145, 156, 409, 498, 526, 591, 650, 673]}, "(0, 0, ζ)": {"ζ = 0": [0, 0, 0, 50, 96, 98, 114, 121, 122, 143, 154, 181, 401, 497, 524, 615, 653, 672], "ζ = 1/8*": [8, 14, 24, 48, 95, 98, 114, 121, 123, 140, 153, 177, 406, 492, 530, 612, 653, 671], "ζ = 1/4*": [15, 29, 43, 45, 92, 98, 115, 121, 128, 134, 151, 165, 417, 482, 542, 604, 655, 669], "ζ = 3/8*": [23, 37, 43, 59, 89, 96, 117, 121, 130, 135, 147, 149, 434, 468, 559, 591, 658, 666], "ζ = 1/2": [30, 30, 56, 56, 93, 93, 120, 120, 135, 135, 141, 141, 451, 451, 576, 576, 662, 662]}}, "density_of_states": {"bin_width_cm-1": 40, "percent_of_modes": [2, 11, 23, 21, 3, 2, 2, 3, 0, 1, 4, 4, 2, 5, 6, 5, 5, 0], "percent_imaginary": 0.1}, "mean_frequency_cm-1": null, "zero_point_energy_meV_per_atom": null, "vibrational_entropy_J_per_K_mol_atoms": null, "isochoric_heat_capacity_J_per_K_mol_atoms": null}, "measured": ["Measured on Cu2O (Pn-3m): highest zone-centre phonon 79 meV (Γ4- (Γ15-) mode).", "Measured on Cu2O (Pn-3m): highest zone-centre phonon 637 cm⁻¹ (Γ4- (Γ15-) mode)."], "structure": {"cell": {"a": 3.692, "b": 7.215, "c": 5.888}, "sites": [["Cu", "4a", 0, 0, 0], ["Cu", "4c", 0, 0.311, 0.25], ["O", "4c", 0, 0.8437, 0.25]], "relaxed_in": "r²SCAN", "starting_structure": "a calculated one from the Open Quantum Materials Database"}, "ground_state": {"method": "r²SCAN", "program": "our DFT code", "energy_above_hull_meV_per_atom": 120, "magnetic_order": "none"}, "notes_on_the_results": {"notes": ["There are imaginary modes at 2 of the 14 wavevectors that were calculated. The lowest calculated mode is 23i cm⁻¹ at the zone-boundary point q = (1, 0, 0) ≡ (0, 1, 0). It has 87% of its kinetic energy on Cu and 13% on O, and moves the atoms mostly along a. So the crystal would probably distort at 0 K, unless zero-point motion prevents it. Heat can make such a structure stable, which harmonic phonons can't show.", "The sums over the modes don't count as values, since they need every mode to be real. With every imaginary mode taken as a real one of the same size, the sums over the zone give a mean frequency of 262 cm⁻¹, a zero-point energy of 48.7 meV per atom, and at 298 K an entropy of 30.4 and a heat capacity of 20.9 J/(K·mol of atoms). The lowest gap in the spectrum runs from 319 to 388 cm⁻¹.", "The remaining notes are on the crystal's structure and ground state.", "Another structure of this formula, a measured one (COD 9007497) in space group Pn-3m, lies 93 meV per atom below the crystal."]}, "run_times": {"this_property": ["Our DFT code, r²SCAN single point, 65 runs: from 10 s (6 atoms, 768 k-points) to 57 s (24 atoms, 192 k-points) on 16 vCPUs, summing to 38 min.", "Our DFT code, r²SCAN DFPT permittivity and Born charges with their ground state (6 atoms, 400 k-points, further k-points of its own for the field's response): 24 s on 16 vCPUs (AMD EPYC).", "phonopy, phonon spectrum and thermal properties from given force constants (6 atoms): 2 s on 4 vCPUs (AMD EPYC).", "phonopy, phonon density of states from given force constants (6 atoms): 1 s on 4 vCPUs (AMD EPYC).", "phonopy, phonon dispersion from given force constants (6 atoms): 1 s on 4 vCPUs (AMD EPYC).", "Together these used 10 vCPU-hours."]}}